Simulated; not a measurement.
{"formula": "Sc4Ir2ZnGa", "space_group": "R-3m", "property": "Bader charges", "method": {"name": "r²SCAN, with Bader's analysis of the density", "program": "our DFT code", "known_error": "In our tests on over 100 crystals, our DFT code's and VASP's mean charges of an element differed by 0.01 e in the median, and by about 0.3 e at most, in perchlorates, where our DFT code's match a calculation with all the electrons."}, "notes": ["A Bader charge is not an oxidation state: in a salt it's usually smaller, and in an alloy it also counts how the atoms share the space.", "Our own script averages the atoms' charges, and gives any maximum of the density on a bond between two like atoms of a non-metal or metalloid to those atoms.", "Electrons between the atoms, as in an electride, count as an atom's unless the density has a maximum there.", "The values leave out spin–orbit coupling."], "structure": {"cell": {"a": 4.617, "c": 22.648}, "sites": [["Sc", "6c", 0, 0, 0.1241], ["Sc", "6c", 0, 0, 0.3742], ["Ir", "6c", 0, 0, 0.2502], ["Zn", "3a", 0, 0, 0], ["Ga", "3b", 0, 0, 0.5]], "relaxed_in": "r²SCAN", "starting_structure": "a calculated one from the Alexandria database"}, "values": {"mean_charges_e": {"Sc": 1.56, "Ir": -2.36, "Zn": -0.67, "Ga": -0.87}, "mean_basin_volumes_Å3": {"Sc": 10.5, "Ir": 29.2, "Zn": 18.4, "Ga": 20.5}}, "ground_state": {"method": "r²SCAN", "program": "our DFT code", "energy_above_hull_meV_per_atom": 27, "magnetic_order": "none"}, "run_times": {"this_property": ["Our DFT code, r²SCAN single point with Bader charges (8 atoms, 784 k-points): 27 s on 4 vCPUs (AMD EPYC)."]}}